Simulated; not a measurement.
{"formula": "NaBa3Pu2O9", "space_group": "P1", "property": "relaxed structure and formation energy", "method": {"name": "r²SCAN+U (U = 1 eV on Pu)", "program": "dft", "known_error": "On 18 oxides and halides of Np and Pu in our tests, each left out of the fit of its elements' energies, it missed measured formation enthalpies by 0.04 eV per atom on average, but, partly against estimated enthalpies, it put some halides 0.05 to 0.27 too low."}, "notes": ["A learned potential took the relaxation's first steps, and DFT finished it. No distortion of lower symmetry was looked for, except any that an order of spins or orbitals brings, so the crystal may be unstable against one.", "The values with spin–orbit coupling rest on a further run, with no atom moved and the spins started along c. All the others leave it out.", "The hull is built from a list of measured and predicted phases of these elements, in the same method. Most of those were relaxed by a learned potential and then loosely by DFT, which in a few left the potential's cell as it was.", "The energies of the metals with a U, and of O₂, F₂ and Cl₂, each have a shift that is fitted to measured formation enthalpies.", "The density takes Pu's mass number as 244.", "A label such as Ba1 counts that element's sites, in the structure's order.", "The formation energy is relative to bcc Na, bcc Ba, Pu's fitted energy and O₂'s fitted energy.", "Our list of phases has no other structure of this formula, so none was compared.", "The moments on plutonium are the spins alone, without the orbital moment, which opposes the spin and is usually as large or larger. The real moments on plutonium, and their order, may be quite different, or they may vanish.", "Plutonium has no stable isotope, so this crystal is radioactive.", "Its gap is called direct or indirect in the zone of the magnetic cell, which is twice as large as the crystal's primitive cell and folds its bands.", "The formation energy isn't corrected for spin–orbit coupling.", "In our tests on NpO₂ and PuO₂, the gap in r²SCAN+U was 0.9 to 1.4 eV too narrow (against the measured gaps in McCleskey et al., J. Appl. Phys. 113, 013515, 2013).", "With spin–orbit coupling a gap in r²SCAN+U is usually too narrow, so it needn't be nearer the real one than the gap without.", "r²SCAN+U can choose the wrong magnetic order, or give one to a crystal that really has none.", "With a U, an order of the f orbitals can distort a crystal far more than it really does."], "caution": "Some of these results are doubtful; see the notes after them.", "values": {"formation_energy_eV_per_atom": -2.947, "energy_above_hull_meV_per_atom": 41, "band_gap_eV": 1.36, "gap_is_direct": false, "least_direct_gap_eV": 1.38, "density_g_per_cm3": 7.31, "volume_Å3_per_atom": 16.15, "magnetic_order": "antiferromagnetic", "kind_of_order_is_decided_in_this_method": false, "net_moment_μB_per_formula_unit": 0.0, "band_gap_with_spin_orbit_eV": 1.24, "dimensions_of_bonding": 3, "is_polar": true, "nearest_neighbours_Å": {"Pu–O": 1.97, "Na–O": 2.31, "Ba–O": 2.7}, "neighbours": {"Na": "6 O at 2.31 to 2.39 Å [NaO₆ octahedron, angles 80 to 104°]", "Ba1, Ba2 and Ba3": "12 O at 2.70 to 3.50 Å [distorted BaO₁₂ cuboctahedron]", "Pu1": "6 O at 2.03 to 2.25 Å [PuO₆ octahedron, uneven bonds]", "Pu2": "6 O at 1.97 to 2.16 Å [PuO₆ octahedron]", "O1 and O5": "2 Pu at 2.10 to 2.25 Å (162 to 164° apart) and 4 Ba at 2.79 to 3.50 Å", "O2": "1 Pu at 2.04 Å, 1 Na at 2.36 Å and 4 Ba (3 at 2.78 to 2.97 and 1 at 3.38 Å)", "O3, O4, O7, O8 and O9": "1 Pu at 1.97 to 2.06 Å, 1 Na at 2.31 to 2.39 Å and 4 Ba at 2.75 to 3.44 Å", "O6": "2 Pu at 2.13 and 2.22 Å (158° apart) and 3 Ba (1 at 2.70 and 2 at 3.21 Å)"}, "shortest_distances_of_other_pairs_Å": {"Ba–Pu": 3.58, "Na–Ba": 3.65}, "lowest_mixture_of_other_formulas": [{"formula": "NaBa4Pu3O12", "space_group": "Im-3m", "share_of_atoms": 0.667, "formation_energy_eV_per_atom": -3.089, "structure_is_from": "Alexandria"}, {"formula": "NaBa2PuO6", "space_group": "P2_1/c", "share_of_atoms": 0.333, "formation_energy_eV_per_atom": -2.785, "structure_is_from": "Alexandria"}], "energy_above_that_mixture_meV_per_atom": 41}, "structure": {"cell": {"a": 6.08, "b": 6.106, "c": 7.503, "alpha": 89.44, "beta": 89.91, "gamma": 60.43}, "sites": [["Na", "1a", 0, 0, 0], ["Ba", "1a", 0.0122, 0.9856, 0.4867], ["Ba", "1a", 0.3358, 0.3342, 0.8611], ["Ba", "1a", 0.6681, 0.666, 0.1495], ["Pu", "1a", 0.3411, 0.3272, 0.3381], ["Pu", "1a", 0.6711, 0.6591, 0.6661], ["O", "1a", 0.0252, 0.5206, 0.5271], ["O", "1a", 0.13, 0.2267, 0.1832], ["O", "1a", 0.2112, 0.6577, 0.1939], ["O", "1a", 0.3415, 0.7891, 0.8012], ["O", "1a", 0.4852, 0.9559, 0.4826], ["O", "1a", 0.5765, 0.4292, 0.5074], ["O", "1a", 0.6388, 0.1497, 0.1705], ["O", "1a", 0.7616, 0.8749, 0.8151], ["O", "1a", 0.8421, 0.3766, 0.8366]], "relaxed_in": "r²SCAN+U (U = 1 eV on Pu)", "before_relaxation": {"source": "a calculated one from the Alexandria database", "space_group": "P-3m1", "cell": {"a": 6.132, "c": 7.578}, "sites": [["Na", "1a", 0, 0, 0], ["Ba", "1b", 0, 0, 0.5], ["Ba", "2d", "1/3", "2/3", 0.1426], ["Pu", "2d", "1/3", "2/3", 0.6642], ["O", "3f", 0.5, 0, 0.5], ["O", "6i", 0.1774, 0.8226, 0.8197]]}}, "notes_on_the_results": {"notes": ["The crystal's relaxation began in space group P-3m1 with 15 atoms in the primitive cell, and didn't keep that symmetry.", "Through its 6 O, Na shares faces with 8 Ba, and corners with 6 Pu. Through its 12 O, Ba1 shares faces with 2 Na, 6 Ba and 6 Pu, and corners with 12 Ba. Through their 12 O, Ba2 and Ba3 each share faces with 3 Na, 6 Ba and 5 Pu, and corners with 12 Ba. Through its 6 O, each Pu shares faces with 8 Ba, and corners with 3 Na and 3 Pu (Pu–O–Pu 158 to 164°).", "The magnetic order is undecided, since the lowest states are too close to rank with confidence.", "Occupations of the f shells' natural orbitals, out of 1 for each spin, with U = 1 eV on Pu: Pu1, majority 0.99, 0.98 × 2, 0.34, 0.32, 0.30, 0.06 and minority 0.21, 0.20, 0.19, 0.09, 0.07 × 2, 0.00; Pu2, majority 0.99, 0.98, 0.51, 0.46, 0.35, 0.20, 0.19 and minority 0.27, 0.26, 0.25, 0.15 × 2, 0.10, 0.00. These 5f orbitals are found without spin–orbit coupling, which would mix them, so the real states are combinations of them.", "The electrons with a U may settle in several states, and this is the lowest that a search found in this cell. The orbitals with a U have less symmetry than the starting structure, and the atoms were free to follow."]}, "run_times": {"relaxation_and_ground_state": ["The learned potential PET-OMat, first guess at the structure, which DFT may not use (15 atoms): 7 s on 4 vCPUs (Intel Xeon).", "r²SCAN+U single point, 13 runs (15 atoms): from 28 s (36 k-points, spin-polarised) to 2.9 min (32 k-points, spin-polarised, light settings) on 4 vCPUs (Intel Xeon), summing to 26 min.", "r²SCAN+U single point, 20 runs (spin-polarised): from 25 s (30 atoms, 12 k-points, light settings) to 4.0 min (15 atoms, 168 k-points) on 16 vCPUs, summing to 27 min.", "r²SCAN+U search for the lowest filling of the orbitals, 3 runs (spin-polarised, light settings): from 3.3 min (30 atoms, 9 k-points) to 8.6 min (15 atoms, 18 k-points) on 4 vCPUs (Intel Xeon), summing to 17 min.", "r²SCAN+U relaxation, 7 runs (spin-polarised): from 4.8 min (15 atoms, 48 k-points, 8 steps) to 56 min (30 atoms, 24 k-points, 21 steps) on 16 vCPUs (Intel Xeon), summing to 2.8 h.", "r²SCAN+U single point with band energies, 3 runs (30 atoms, spin-polarised): from 1.7 min (16 k-points, bands at 10 k-points) to 13 min (84 k-points, bands at 102 k-points) on 16 vCPUs (Intel Xeon), summing to 22 min.", "r²SCAN+U+SOC single point with band energies, 2 runs (30 atoms, 16 k-points): 17 min (bands at 10 k-points) and 3.0 h (with a search for the band edges over many further k-points) on 16 vCPUs (Intel Xeon).", "Together these used 112 vCPU-hours."]}}